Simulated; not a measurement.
{"formula": "Li4Ba2SrP4", "space_group": "Immm", "property": "refractive index and optical absorption", "method": {"name": "r²SCAN by independent particles, moved to HSE06's gap, without excitons, local fields, phonons or spin–orbit coupling", "program": "dft", "known_error": "In our tests on 54 crystals with direct gaps over 1.2 eV, it missed the refractive index measured below the gap by 3% on average, while Abbe numbers were about a quarter too high, and absorption near the edge was often only half the measured."}, "notes": ["Local fields, which are strong in a molecule or a molecular ion, would lower the index most along its bonds, and can halve the birefringence.", "The onsets share the error of HSE06's gap. In our tests on 150 semiconductors to which it gave 1 to 4 eV, HSE06 missed the measured gap by 0.3 eV on average, and was up to about 1 eV too narrow in ionic ones.", "Coordinates of k are in the reciprocal axes of the conventional cell."], "values": {"refractive_index_at_long_wavelengths": 2.75, "electronic_permittivity": 7.57, "refractive_index_at_589_nm": 3.1, "refractive_index_at_589_nm_by_polarisation": {"along a": 3.04, "along b": 3.24, "along c": 3.02}, "birefringence_at_long_wavelengths": 0.055, "birefringence_at_589_nm": 0.221, "abbe_number": null, "onset_of_direct_absorption_at_1_per_μm_eV": 1.79, "onset_above_band_gap_eV": 0.69, "onset_of_direct_absorption_at_10_per_μm_eV": 2.93, "direct_absorption_at_589_nm_per_μm": 5.1, "efficiency_of_an_ideal_solar_cell_0.5_μm_thick_by_direct_absorption_percent": 17.9}, "structure": {"cell": {"a": 4.605, "b": 6.803, "c": 15.103}, "sites": [["Li", "8l", 0, 0.1956, 0.1741], ["Ba", "4i", 0, 0, 0.3669], ["Sr", "2b", 0, 0.5, 0.5], ["P", "4g", 0, 0.3327, 0], ["P", "4j", 0.5, 0, 0.2075]], "relaxed_in": "r²SCAN", "starting_structure": "a calculated one from the Open Quantum Materials Database"}, "ground_state": {"method": "r²SCAN", "program": "dft", "energy_above_hull_meV_per_atom": 6, "magnetic_order": "none"}, "notes_on_the_results": {"notes": ["Every transition is moved up by 0.40 eV, which makes the least direct gap 1.22 eV, as in HSE06. The band gap in HSE06 is 1.09 eV, and without phonons nothing is absorbed between the two.", "The transition across r²SCAN's least direct gap, at a point near k = (0, 0.48, 0.04), is forbidden or nearly so: its Kane energy 2|p|²/m is under 0.01 eV. The first transition at that point whose mean Kane energy is 1 eV or more lies 1.88 eV higher.", "Direct absorption that is under 1 per μm, but can still matter in a thick piece, begins at the least direct gap of 1.22 eV.", "Some polarisation reaches 1 per μm at 1.75 eV, and at 2.16 eV all of them do, a spread of 0.41 eV. By axis, it is first reached at 1.80 eV along a, 2.16 eV along b and 1.75 eV along c.", "Up to 8 eV, the mean ε₂, smoothed by 0.1 eV, has peaks of 1.9 at 2.3 eV and 13 at 4.5 eV.", "Light of 589 nm lies above the direct gap, so the index there is the real part of a complex one, which we haven't tested and which can change fast with the wavelength. The mean index doesn't rise from 656 nm to 486, where it is 3.14 and 3.13, so it has no Abbe number.", "Sunlight (AM1.5G) offers 44.3 mA/cm² above the band gap of 1.09 eV, of which a film 500 nm thick on a mirror, with no reflection at its front, absorbs 24.7 by direct transitions. With only the radiative loss of a perfect absorber with that gap, a film's efficiency would be 17.9%.", "The remaining notes are on the crystal's structure and ground state.", "At its size, the gap in r²SCAN is typically 20 to 40% too narrow, by our tests, and can be under half the real one."]}, "run_times": {"this_property": ["HSE06 single point with band energies (11 atoms, 72 k-points, bands at 4 k-points): 14 s on 16 vCPUs (Intel Xeon).", "r²SCAN single point with independent-particle optics (11 atoms, 135 k-points, 92 bands, k·p interpolation between the k-points): 50 s on 4 vCPUs (Intel Xeon).", "r²SCAN single point with independent-particle optics (11 atoms, 135 k-points, 1 k-point for the optics, 32 empty bands): 21 s on 4 vCPUs (Intel Xeon).", "Together these used 8.5 vCPU-minutes."]}}